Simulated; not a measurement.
{"formula": "Ba2Co(BO3)2", "space_group": "C2/m", "property": "effective masses", "method": {"name": "r²SCAN+U without spin–orbit coupling or phonons, as the bare bands' conductivity masses, averaged over each edge's carriers at 300 K", "program": "The DFT code and BoltzTraP2 26.3.1"}, "notes": ["A carrier's mass is the harmonic mean over directions.", "The distance to the next band is the least at one k-point, among the states within 0.1 eV of the edge.", "The masses are averaged over magnetic domains.", "The moments are held in their order, which a real crystal may have lost at 300 K. Another order, even of nearly the same energy, can halve or double a heavy mass.", "Values are capped at 50 mₑ. A heavier mass is only rough, and the interpolation's noise can make it far too light.", "These masses can depend strongly on the U, and with the same U two codes differed by a quarter in one of our tests. Real carriers in such a crystal may hop as small polarons, which are left out.", "The remaining notes are on the crystal's structure and ground state.", "In our tests on oxides, the gap in r²SCAN with a U missed measured ones by 0.5 eV on average, and was about as often too wide as too narrow.", "r²SCAN+U can choose the wrong magnetic order, or give one to a crystal that really has none."], "caution": "Some of these results are doubtful; see the notes after them.", "structure": {"cell": {"a": 12.06, "b": 5.311, "c": 10.425, "beta": 118.07}, "sites": [["Ba", "4i", 0.0907, 0, 0.4031], ["Ba", "4i", 0.329, 0, 0.8512], ["Co", "4i", 0.3872, 0, 0.2014], ["B", "4i", 0.0914, 0, 0.9343], ["B", "4i", 0.3628, 0, 0.4255], ["O", "4i", 0.2047, 0, 0.0577], ["O", "4i", 0.3511, 0, 0.55], ["O", "8j", 0.034, 0.2263, 0.8705], ["O", "8j", 0.1334, 0.2793, 0.644]], "relaxed_in": "r²SCAN+U (U = 2.3 eV on Co)", "starting_structure": "a calculated one from the Open Quantum Materials Database"}, "values": {"electron_mass_mₑ": "over 50", "electron_masses_by_direction_mₑ": {"at 3° from a": "over 50", "along b": "over 50", "at 3° from the normal to the ab plane": "over 50"}, "electron_density_of_states_mass_mₑ": 19, "effective_density_of_conduction_states_at_300_K_per_cm3": 2.1e+21, "distance_to_the_next_conduction_band_of_its_spin_eV": 0.04, "hole_mass_mₑ": 17, "hole_masses_by_direction_mₑ": {"along b": 7.3, "at 7° from the normal to the ab plane": 33, "at 7° from a": "over 50"}, "hole_density_of_states_mass_mₑ": 13, "effective_density_of_valence_states_at_300_K_per_cm3": 1.2e+21, "distance_to_the_next_valence_band_of_its_spin_eV": 0.0}, "ground_state": {"method": "r²SCAN+U", "program": "dft", "energy_above_hull_meV_per_atom": 0, "magnetic_order": "antiferromagnetic"}, "notes_on_the_results": {"notes": ["Electrons: 84 mₑ at 3° from a, 140 along b and 420 at 3° from the normal to the ab plane, with a harmonic mean of 140. Their density-of-states mass, with all bands and valleys, is 19.1 mₑ. At the edge's own wavevector, the next band of its spin lies 0.05 eV higher. Among the states within 0.1 eV of the edge, that vertical distance falls to about 0.04 eV.", "Holes: 7.33 mₑ along b, 32.6 at 7° from the normal to the ab plane and 71 at 7° from a, with a harmonic mean of 16.6. Their density-of-states mass, with all bands and valleys, is 13.0 mₑ. At the edge's own wavevector, the next band of its spin lies 0.11 eV lower. Among the states within 0.1 eV of the edge, that vertical distance falls to zero.", "The magnetic cell is twice as large as the crystal's primitive cell. That folds the bands, so the next band can be the same one, brought from another wavevector."], "on_the_method": {"known_error": "We have no test on magnets or on bands as narrow as its electrons' and holes', whose masses depend strongly on the functional and the U, and whose real carriers often hop as small polarons."}}, "run_times": {"this_property": ["r²SCAN+U single point with band energies, 6 runs (44 atoms, 72 k-points, spin-polarised): from 2.8 min (bands at 2 k-points) to 12 min (bands at 320 k-points) on 16 vCPUs, summing to 37 min.", "BoltzTraP2, band interpolation and Boltzmann transport (44 atoms, 18 bands, 332 irreducible k-points): 7 s on 4 vCPUs (AMD EPYC).", "Together these used 9.8 vCPU-hours."]}}